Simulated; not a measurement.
{"material": "amorphous Hf₇₆Zr₁₈Y₆ oxide", "family": "amorphous high-κ oxides", "design": {"base": "Hf", "second": "Zr", "second_percent": 18, "third": "Y", "third_percent": 6, "fourth": null, "fourth_percent": 0, "nitrogen": 0}, "nominal_atomic_percent": {"Hf": 25.59, "O": 66.33, "Y": 2.02, "Zr": 6.06}, "method": "One cell of this glass, which learned potentials quenched from the melt and DFT then relaxed. One cell's values scatter about the glass's. Springs kept the hot anions from pairing. So fast a quench leaves more disorder than a real glass has, and the composition may really crystallise or unmix. VASP then calculated the cells in r²SCAN+rVV10 at one k-point, without spin. A cell counts as relaxed if no force is over 0.15 eV/Å. A learned potential proposes how the ions follow a strain or a field, and directions in which it slides are pinned. That can leave one cell's modulus a fifth too high. The moduli are Voigt's averages, an upper bound. Neighbours are counted within 1.32 times the cation's usual distance to its three nearest anions, and their means are over the cations. The mean bond length averages each kind of bond's median. The formation energy is from the elements' crystals and molecules, whose runs had their own cutoff and k-meshes, with no correction. The electrons' responses are plain r²SCAN's. The spectrum is of independent electrons on a finer mesh, with the empty bands raised by HSE06's shift. Tauc's line is fitted where α is 30,000 to 200,000 per cm, and no gap is given where it ends well below the cells' lowest transitions. The index is at 633 nm, from ε∞ in a finite field, with that spectrum's dispersion.", "check_against_measurements": {"summary": "Against measurements on dense films and bulk glasses of oxides and oxynitrides, this method's mean error, and its root-mean-square error in a change, were: density 1% low and 5% (45 cases); Young's modulus 18% low and 21% (29 cases); index 1% high and 3% (34 cases); dielectric constant κ 3% low and 37% (76 cases); Tauc gap 13% low and 23% (31 cases, and 1 with no value). Over amorphous materials of all sorts, they were 1% high and 2% for 50 bond lengths, and 1% high and 13% for 53 coordination numbers. No formation energy or thermal conductivity was compared.", "properties": {"density": {"bar": "met", "least_change_taken_as_resolved": "12%"}, "Young's modulus": {"bar": "missed, with an error in a change of 21% (23% among films), against a bar of 11% and 64% for predicting no change", "least_change_taken_as_resolved": "26%"}, "refractive index": {"bar": "missed, with an error in a change of 4.1% among films, against a bar of 3.5% and 19% for predicting no change", "least_change_taken_as_resolved": "7%"}, "dielectric constant κ": {"bar": "missed, with an error in a change of 37% (45% among films), against a bar of 15% and 90% for predicting no change", "least_change_taken_as_resolved": "57%"}, "Tauc gap": {"bar": "missed, with an error in a change of 23%, against a bar of 9% and 39% for predicting no change", "least_change_taken_as_resolved": "26%"}, "mean bond length": {"bar": "missed, with an error in a change of 2.7% among films, against a bar of 2% and 22% for predicting no change", "least_change_taken_as_resolved": "4%"}, "mean coordination number": {"bar": "missed, with an error in a change of 13% (15% among films), against a bar of 10% and 69% for predicting no change", "least_change_taken_as_resolved": "17%"}}}, "atoms_in_the_cell": {"Hf": 26, "O": 67, "Y": 2, "Zr": 6}, "density_g_per_cm3": 8.356, "youngs_modulus_gpa": 138.128, "mean_coordination": 6.382, "mean_bond_length_angstrom": 2.119, "formation_energy_ev_per_atom": -3.699, "static_dielectric_constant": 20.338, "refractive_index": 2.093, "tauc_gap_ev": 5.185, "bulk_modulus_gpa": 132.549, "shear_modulus_gpa": 52.072, "electronic_dielectric_constant": 4.245, "hse06_gap_between_levels_at_gamma_ev": 4.753, "failures": [], "structure_from_the_learned_potential": {"cubic_cell_side_angstrom": 10.875, "positions_angstrom": {"Hf": [[3.476, 1.234, 1.233], [5.941, 1.385, 4.435], [1.074, 6.64, 0.197], [0.557, 2.379, 10.821], [1.245, 7.838, 7.653], [9.461, 0.082, 2.939], [6.609, 0.978, 1.48], [8.766, 1.149, 9.19], [5.609, 1.605, 7.613], [6.585, 9.838, 10.272], [4.325, 9.441, 8.208], [8.714, 5.906, 7.061], [1.039, 10.129, 9.879], [3.129, 4.602, 1.955], [10.757, 0.157, 6.276], [2.364, 1.828, 7.413], [3.851, 7.14, 5.19], [5.687, 3.542, 10.194], [1.934, 9.484, 2.539], [5.075, 9.036, 2.886], [0.877, 5.127, 5.965], [7.148, 4.375, 2.152], [9.303, 4.778, 10.598], [8.379, 8.147, 1.943], [4.008, 3.954, 5.064], [8.813, 2.913, 5.694]], "O": [[5.029, 5.557, 5.854], [9.097, 5.846, 8.961], [1.058, 0.31, 7.963], [9.471, 1.467, 7.283], [6.095, 10.56, 8.267], [8.356, 9.18, 3.744], [2.186, 0.57, 2.823], [1.471, 1.406, 5.617], [7.661, 1.183, 3.227], [2.033, 0.711, 10.822], [1.351, 8.704, 0.706], [8.497, 4.264, 4.073], [7.12, 1.771, 6.071], [7.723, 7.595, 7.749], [9.432, 9.711, 1.389], [3.724, 9.986, 1.717], [9.894, 7.306, 2.93], [1.59, 2.757, 9.047], [10.472, 0.6, 10.128], [9.198, 4.382, 1.687], [7.201, 5.119, 0.019], [4.645, 8.412, 6.633], [5.153, 0.55, 0.044], [8.32, 6.98, 5.31], [4.981, 5.3, 9.494], [1.793, 2.914, 1.53], [3.796, 0.467, 7.681], [0.46, 4.546, 10.664], [5.103, 8.464, 9.791], [3.928, 3.087, 0.291], [9.84, 6.856, 0.301], [6.817, 2.836, 0.907], [3.01, 5.851, 0.292], [8.34, 9.852, 9.157], [10.586, 1.514, 2.032], [5.76, 7.611, 4.412], [1.505, 6.369, 9.081], [7.796, 0.558, 0.003], [5.919, 3.842, 3.924], [4.389, 2.919, 8.493], [9.205, 9.682, 6.076], [0.456, 3.96, 4.293], [4.571, 2.113, 5.808], [0.829, 9.118, 6.124], [10.551, 6.803, 6.842], [9.977, 1.428, 4.665], [6.952, 2.37, 8.943], [3.013, 3.106, 3.572], [1.222, 5.66, 2.032], [5.746, 10.328, 4.616], [7.468, 4.522, 6.391], [2.469, 3.874, 6.524], [4.985, 1.399, 2.661], [5.186, 4.914, 1.477], [6.602, 9.712, 1.669], [9.479, 2.852, 10.078], [10.78, 8.592, 9.087], [3.425, 5.586, 3.835], [4.899, 7.529, 1.71], [7.379, 7.933, 10.873], [2.456, 9.064, 8.787], [7.322, 6.31, 2.675], [3.151, 8.535, 3.832], [10.063, 4.229, 6.66], [0.175, 9.83, 3.705], [2.383, 6.583, 6.507], [0.498, 6.479, 4.571]], "Y": [[7.107, 8.931, 5.862], [2.85, 4.613, 9.259]], "Zr": [[5.536, 6.586, 0.133], [10.157, 8.213, 4.859], [6.778, 5.685, 4.715], [10.387, 5.352, 3.063], [1.082, 2.107, 3.549], [8.892, 7.923, 9.41]]}}, "structure_relaxed_by_dft": {"cubic_cell_side_angstrom": 10.856, "positions_angstrom": {"Hf": [[3.464, 1.25, 1.229], [5.923, 1.393, 4.417], [1.077, 6.626, 0.201], [0.538, 2.365, 10.821], [1.245, 7.826, 7.64], [9.441, 0.085, 2.936], [6.586, 0.966, 1.47], [8.752, 1.151, 9.165], [5.6, 1.589, 7.597], [6.585, 9.805, 10.246], [4.324, 9.417, 8.188], [8.707, 5.888, 7.051], [1.041, 10.106, 9.864], [3.12, 4.604, 1.949], [10.766, 0.156, 6.252], [2.374, 1.825, 7.411], [3.847, 7.134, 5.177], [5.676, 3.526, 10.17], [1.93, 9.478, 2.536], [5.056, 9.03, 2.886], [0.877, 5.119, 5.96], [7.14, 4.35, 2.157], [9.282, 4.762, 10.584], [8.351, 8.129, 1.944], [4.008, 3.948, 5.068], [8.804, 2.892, 5.694]], "O": [[5.02, 5.55, 5.845], [9.087, 5.831, 8.949], [1.066, 0.303, 7.941], [9.465, 1.474, 7.255], [6.1, 10.528, 8.25], [8.337, 9.179, 3.739], [2.183, 0.575, 2.826], [1.474, 1.423, 5.604], [7.64, 1.2, 3.213], [2.008, 0.7, 10.831], [1.347, 8.686, 0.708], [8.477, 4.259, 4.064], [7.104, 1.763, 6.059], [7.714, 7.583, 7.733], [9.394, 9.704, 1.376], [3.714, 9.975, 1.71], [9.887, 7.315, 2.921], [1.595, 2.726, 9.053], [10.451, 0.592, 10.085], [9.185, 4.361, 1.687], [7.188, 5.099, 0.009], [4.658, 8.398, 6.607], [5.13, 0.571, 0.032], [8.311, 6.958, 5.298], [4.96, 5.276, 9.476], [1.792, 2.912, 1.534], [3.797, 0.452, 7.672], [0.464, 4.532, 10.647], [5.092, 8.448, 9.776], [3.907, 3.098, 0.298], [9.818, 6.841, 0.308], [6.795, 2.828, 0.904], [3.015, 5.862, 0.298], [8.34, 9.827, 9.149], [10.567, 1.514, 2.01], [5.757, 7.597, 4.39], [1.495, 6.354, 9.067], [7.763, 0.569, 10.833], [5.903, 3.817, 3.928], [4.365, 2.896, 8.476], [9.195, 9.666, 6.075], [0.45, 3.962, 4.293], [4.555, 2.108, 5.804], [0.835, 9.099, 6.105], [10.538, 6.784, 6.833], [9.958, 1.421, 4.644], [6.939, 2.367, 8.916], [3.013, 3.107, 3.569], [1.215, 5.648, 2.032], [5.729, 10.313, 4.592], [7.452, 4.502, 6.379], [2.468, 3.877, 6.537], [4.967, 1.401, 2.652], [5.183, 4.901, 1.478], [6.586, 9.694, 1.659], [9.455, 2.84, 10.061], [10.765, 8.58, 9.066], [3.415, 5.576, 3.833], [4.901, 7.518, 1.711], [7.364, 7.914, 10.854], [2.455, 9.051, 8.759], [7.323, 6.298, 2.661], [3.137, 8.522, 3.822], [10.045, 4.219, 6.65], [0.175, 9.828, 3.705], [2.381, 6.576, 6.49], [0.493, 6.472, 4.565]], "Y": [[7.089, 8.929, 5.861], [2.834, 4.59, 9.242]], "Zr": [[5.521, 6.569, 0.134], [10.133, 8.202, 4.855], [6.766, 5.677, 4.712], [10.351, 5.351, 3.068], [1.092, 2.116, 3.542], [8.889, 7.897, 9.398]]}}, "run_times": ["melt and quench on the learned potential PET-MAD-S 1.6 (with VASP's single points, to correct its pressure), 6 runs (98 to 101 atoms): 7,113 to 10,944 s each on 4 vCPUs (AMD EPYC).", "r²SCAN+rVV10 relaxation in VASP, 6 runs (98 to 101 atoms): 267 to 967 s each on 16 vCPUs (AMD EPYC, Intel Xeon).", "r²SCAN response to a field in VASP, 4 runs (98 to 101 atoms): 1,740 to 2,267 s each on 16 vCPUs (AMD EPYC).", "r²SCAN+rVV10 force constants in VASP, 4 runs (98 to 101 atoms): 597 to 868 s each on 16 vCPUs (AMD EPYC, Intel Xeon).", "r²SCAN+rVV10 elastic constants in VASP, 6 runs (98 to 101 atoms): 770 to 1,381 s each on 16 vCPUs (AMD EPYC, Intel Xeon).", "HSE06 levels in VASP, 4 runs (98 to 101 atoms): 285 to 356 s each on 16 vCPUs (AMD EPYC).", "r²SCAN optical spectrum in VASP, 4 runs (98 to 101 atoms): 641 to 867 s each on 16 vCPUs (AMD EPYC, Intel Xeon)."]}